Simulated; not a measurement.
{"formula": "LiSrBi", "space_group": "Pnma", "property": "relaxed structure and formation energy", "method": {"name": "r²SCAN+rVV10", "program": "dft", "known_error": "On compounds with a large volume per atom in our tests, it missed measured formation enthalpies by 0.06 eV per atom and volumes by 1.7% on average. Its competing phases and elements may have used one too. Put on one zero, their energies agreed within 0.13 meV per atom in nine of ten, but about one magnetic run in fifty ended in another state."}, "notes": ["A learned potential took the relaxation's first steps, and DFT finished it. No distortion of lower symmetry was looked for, except any that an order of spins or orbitals brings, so the crystal may be unstable against one.", "The values with spin–orbit coupling rest on a further run, with no atom moved. All the others leave it out. In our tests on four compounds of Pb, formation energies lay 0.12 eV per atom below measured enthalpies on average without the coupling, and 0.03 below with it.", "The hull is built from a list of measured and predicted phases of these elements, in the same method. Most of those were relaxed by a learned potential and then loosely by DFT, which in a few left the potential's cell as it was.", "Without spin–orbit coupling, which lowers free atoms of Tl, Pb, Bi and Po, the cohesive energy is too high.", "Its two gaps alone don't show whether spin–orbit coupling has inverted the bands.", "Without spin–orbit coupling, the gap in r²SCAN+rVV10 of a compound of Pb, Bi or Po can be far wider than the real one, as it is in PbTe and Bi₂Te₃.", "With spin–orbit coupling a gap in r²SCAN+rVV10 is usually too narrow, unless the bands are inverted, so it needn't be nearer the real one than the gap without."], "values": {"formation_energy_eV_per_atom": -1.011, "energy_above_hull_meV_per_atom": 0, "cohesive_energy_eV_per_atom": 3.05, "band_gap_eV": 0.92, "gap_is_direct": true, "least_direct_gap_eV": 0.92, "density_g_per_cm3": 5.88, "volume_Å3_per_atom": 28.56, "magnetic_order": "none", "formation_energy_with_spin_orbit_eV_per_atom": -0.986, "band_gap_with_spin_orbit_eV": 0.42, "least_direct_gap_with_spin_orbit_eV": 0.42, "dimensions_of_bonding": 3, "is_polar": false, "nearest_neighbours_Å": {"Li–Bi": 2.89, "Li–Sr": 3.35}, "neighbours": {"Li": "4 Bi (2 at 2.89, 1 at 3.00 and 1 at 3.12 Å), 6 Sr at 3.35 to 3.85 Å and 2 Li at 3.79 Å", "Sr": "6 Li at 3.35 to 3.85 Å and 6 Bi at 3.41 to 3.80 Å", "Bi": "4 Li (2 at 2.89, 1 at 3.00 and 1 at 3.12 Å) and 6 Sr at 3.41 to 3.80 Å"}, "lowest_mixture_of_other_formulas": [{"formula": "Li4SrBi2", "space_group": "R-3m", "share_of_atoms": 0.583, "formation_energy_eV_per_atom": -0.791, "structure_is_by_analogy": true}, {"formula": "Sr3Bi2", "space_group": "R-3", "share_of_atoms": 0.417, "formation_energy_eV_per_atom": -1.116, "structure_is_by_analogy": true}], "energy_above_that_mixture_meV_per_atom": -84}, "structure": {"cell": {"a": 8.148, "b": 4.894, "c": 8.594}, "sites": [["Li", "4c", 0.1589, 0.25, 0.0753], ["Sr", "4c", 0.0038, 0.25, 0.7077], ["Bi", "4c", 0.276, 0.25, 0.4062]], "relaxed_in": "r²SCAN+rVV10", "before_relaxation": {"source": "a calculated one from the Materials Project", "space_group": "Pnma", "cell": {"a": 8.201, "b": 4.93, "c": 8.657}, "sites": [["Li", "4c", 0.1608, 0.25, 0.0757], ["Sr", "4c", 0.0048, 0.25, 0.7083], ["Bi", "4c", 0.2755, 0.25, 0.4069]]}}, "notes_on_the_results": {"notes": ["The formation energy is relative to bcc Li, fcc Sr (ferromagnetic in r²SCAN+rVV10, unlike the real metal; the moments lower it by about 8 meV per atom) and rhombohedral Bi.", "Only estimates put some other structures of this formula higher, so one may still be lower. They rest partly on a stored DFT result in the DFT code's r²SCAN, shifted by a fit to the scale of the DFT code's r²SCAN+rVV10, and partly on a structure that a learned potential relaxed, and DFT didn't. The nearest are in space groups P6_3/mmc and F-43m, and are estimated to lie about 15 and 180 meV per atom higher.", "The relaxed crystal is itself among the listed phases, one from the Materials Project, and the Materials Project or the COD lists a sample in its space group.", "No moments survive from a start with parallel spins.", "The band gap is direct, at Γ."]}, "run_times": {"relaxation_and_ground_state": ["r²SCAN+rVV10 single point, 3 runs (12 atoms): from 11 s (45 k-points) to 19 s (128 k-points) on 4 vCPUs (AMD EPYC), summing to 44 s.", "r²SCAN+rVV10 relaxation (12 atoms, 54 k-points, 5 steps): 9 s on 16 vCPUs (AMD EPYC).", "r²SCAN+rVV10 single point with band energies (12 atoms, 72 k-points, bands at 87 k-points): 13 s on 16 vCPUs (AMD EPYC).", "r²SCAN+rVV10 single point with band energies (12 atoms, 72 k-points, bands at 4 k-points): 14 s on 4 vCPUs (AMD EPYC).", "r²SCAN+rVV10+SOC single point with band energies, 2 runs (12 atoms, 45 k-points): 12 s (with a search for the band edges over many further k-points) and 13 s (bands at 12 k-points) on 16 vCPUs (AMD EPYC).", "Together these used 16 vCPU-minutes."]}}